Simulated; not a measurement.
{"formula": "La3Y3ScSe8", "space_group": "R-3m", "property": "Bader charges", "method": {"name": "r²SCAN+rVV10, with Bader's analysis of the density", "program": "our DFT code", "known_error": "In our tests on over 100 crystals, our DFT code's and VASP's mean charges of an element differed by 0.01 e in the median, and by about 0.3 e at most, in perchlorates, where our DFT code's match a calculation with all the electrons."}, "notes": ["Sites are numbered by element in the order of the structure's list, and are given only where an element's atoms differ by 0.05 e or more.", "A Bader charge is not an oxidation state: in a salt it's usually smaller, and in an alloy it also counts how the atoms share the space.", "Our own script averages the atoms' charges, and gives any maximum of the density on a bond between two like atoms of a non-metal or metalloid to those atoms.", "Electrons between the atoms, as in an electride, count as an atom's unless the density has a maximum there."], "values": {"mean_charges_e": {"La": 1.57, "Y": 1.8, "Sc": 1.7, "Se": -1.47}, "charges_of_unlike_sites_e": {"Se1": -1.58, "Se2": -1.44}, "mean_basin_volumes_Å3": {"La": 23.1, "Y": 15.8, "Sc": 11.8, "Se": 34.0}}, "structure": {"cell": {"a": 8.216, "c": 20.637}, "sites": [["La", "9d", 0.5, 0, 0.5], ["Y", "9e", 0.5, 0, 0], ["Sc", "3a", 0, 0, 0], ["Se", "6c", 0, 0, 0.2563], ["Se", "18h", 0.1637, 0.8363, 0.0759]], "relaxed_in": "r²SCAN+rVV10", "starting_structure": "a calculated one from the Alexandria database"}, "ground_state": {"method": "r²SCAN+rVV10", "program": "our DFT code", "energy_above_hull_meV_per_atom": 22, "magnetic_order": "none"}, "run_times": {"this_property": ["Our DFT code, r²SCAN+rVV10 single point with Bader charges (15 atoms, 6×6×6 k-mesh): 25 s on 16 vCPUs (AMD EPYC)."]}}